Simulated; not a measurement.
{"formula": "BaSrV4N8", "space_group": "P-31m", "property": "phonon spectrum", "method": {"name": "harmonic phonons by finite displacements in r²SCAN", "program": "The DFT code for the forces and phonopy 4.13 for the dynamical matrices, with our own scripts for the force constants, their interpolation and the sums", "known_error": "In our tests of r²SCAN on insulators without moments, the highest optical frequency at Γ, without any longitudinal shift, was typically 1.3% from the measured one (91 crystals) and the entropy at 298 K 1.2% (62), with nine in ten within about 6 and 4%, but one soft polar mode was 30% too low. Those tests had phonopy's usual interpolation, and not this one, which hasn't been tested against measurement. It's least sure for the softest sound waves, which it can make too stiff or too soft, and so for the displacements, above all in layers, chains or molecules."}, "notes": ["The force constants are from frozen waves at 4 distinct wavevectors, on a superlattice that is at least 10 Å across.", "The LO–TO splitting is from Born charges and ε∞ found by perturbation theory with r²SCAN.", "The optical frequencies at Γ are without the shift of the longitudinal modes.", "The sums over the modes are given whether or not the crystal survives to each temperature, and leave out anharmonicity and thermal expansion.", "An instability between the calculated wavevectors could be missed, as could a weak one to a uniform strain.", "The Debye temperature is that of a Debye spectrum with the same mean frequency, and can lie far from the usual one, which rests on the sound waves.", "The remaining notes are on the crystal's structure and ground state.", "The gap in r²SCAN is typically 20 to 30% too narrow, by our tests."], "values": {"has_imaginary_modes": false, "highest_frequency_cm-1": 1035, "optical_frequencies_at_gamma_cm-1": [93, 93, 117, 124, 124, 124, 124, 157, 224, 224, 227, 242, 242, 285, 305, 342, 342, 348, 348, 377, 377, 411, 429, 429, 439, 567, 579, 616, 616, 621, 621, 658, 665, 665, 675, 675, 901, 968, 991], "highest_longitudinal_frequency_at_gamma_cm-1": 1035, "frequencies_at_zone_boundary_cm-1": {"A": [46, 46, 79, 87, 87, 112, 112, 126, 126, 127, 160, 221, 221, 233, 253, 253, 286, 322, 339, 339, 343, 343, 382, 382, 402, 428, 428, 436, 583, 616, 616, 622, 622, 624, 657, 669, 669, 672, 672, 899, 969, 1035], "L": [82, 85, 90, 98, 99, 121, 126, 147, 156, 163, 194, 200, 207, 240, 248, 264, 264, 273, 281, 304, 311, 337, 364, 372, 409, 416, 433, 452, 548, 594, 597, 606, 640, 644, 645, 648, 665, 693, 876, 904, 984, 994], "M": [84, 85, 92, 96, 99, 116, 134, 134, 157, 164, 197, 204, 211, 246, 251, 257, 268, 274, 275, 294, 315, 326, 360, 372, 414, 416, 432, 457, 551, 588, 599, 601, 630, 642, 648, 653, 674, 694, 891, 913, 978, 984]}, "dispersion_cm-1": {"(ζ, 0, 0)": {"ζ = 0": [0, 0, 0, 93, 95, 117, 124, 124, 125, 139, 157, 224, 224, 227, 242, 242, 285, 305, 342, 342, 348, 348, 377, 377, 411, 429, 429, 439, 567, 579, 616, 616, 621, 635, 658, 665, 675, 675, 901, 904, 968, 991], "ζ = 1/4*": [54, 61, 88, 93, 98, 116, 122, 141, 143, 152, 166, 190, 220, 226, 254, 266, 274, 286, 315, 318, 324, 339, 367, 374, 418, 424, 430, 446, 573, 580, 606, 610, 623, 637, 654, 663, 674, 680, 895, 910, 974, 987], "ζ = 1/2": [84, 85, 92, 96, 99, 116, 134, 134, 157, 164, 197, 204, 211, 246, 251, 257, 268, 274, 275, 294, 315, 326, 360, 372, 414, 416, 432, 457, 551, 588, 599, 601, 630, 642, 648, 653, 674, 694, 891, 913, 978, 984]}, "(ζ, ζ, 0)": {"ζ = 0": [0, 0, 0, 93, 95, 117, 124, 124, 125, 139, 157, 224, 224, 227, 242, 242, 285, 305, 342, 342, 348, 348, 377, 377, 411, 429, 429, 439, 567, 579, 616, 616, 621, 635, 658, 665, 675, 675, 901, 904, 968, 991], "ζ = 1/3*": [84, 84, 89, 89, 94, 136, 137, 137, 170, 187, 187, 210, 210, 215, 222, 252, 252, 279, 302, 314, 314, 323, 344, 392, 392, 434, 434, 446, 576, 576, 606, 606, 636, 642, 645, 645, 673, 709, 889, 889, 980, 980], "ζ = 1/2": [84, 85, 92, 96, 99, 116, 134, 134, 157, 164, 197, 204, 211, 246, 251, 257, 268, 274, 275, 294, 315, 326, 360, 372, 414, 416, 432, 457, 551, 588, 599, 601, 630, 642, 648, 653, 674, 694, 891, 913, 978, 984]}, "(0, 0, ζ)": {"ζ = 0": [0, 0, 0, 93, 93, 118, 124, 124, 125, 125, 192, 224, 224, 227, 242, 242, 285, 308, 342, 342, 348, 348, 377, 377, 411, 429, 429, 439, 579, 616, 616, 621, 621, 623, 658, 665, 665, 675, 675, 901, 968, 1035], "ζ = 1/4*": [29, 29, 53, 91, 91, 117, 117, 120, 126, 126, 179, 222, 222, 230, 248, 248, 286, 315, 342, 342, 344, 344, 380, 380, 407, 428, 428, 438, 581, 616, 616, 622, 622, 624, 657, 666, 666, 674, 674, 900, 968, 1035], "ζ = 1/2": [46, 46, 79, 87, 87, 112, 112, 126, 126, 127, 160, 221, 221, 233, 253, 253, 286, 322, 339, 339, 343, 343, 382, 382, 402, 428, 428, 436, 583, 616, 616, 622, 622, 624, 657, 669, 669, 672, 672, 899, 969, 1035]}}, "density_of_states": {"bin_width_cm-1": 100, "percent_of_modes": [11, 17, 16, 13, 9, 6, 18, 1, 3, 6, 1]}, "mean_frequency_cm-1": 399, "mean_frequency_by_element_cm-1": {"Ba": 93, "Sr": 116, "V": 373, "N": 486}, "debye_temperature_of_the_mean_frequency_K": 766, "widest_gap_cm-1": 91, "branch_groups": [{"branches": 5, "range_cm-1": [0, 105], "kinetic_energy_percent": {"Ba": 50, "Sr": 34}}, {"branches": 23, "range_cm-1": [112, 457], "kinetic_energy_percent": {"N": 56, "V": 36}}, {"branches": 12, "range_cm-1": [548, 913], "kinetic_energy_percent": {"N": 74, "V": 26}}, {"branches": 2, "range_cm-1": [968, 1035], "kinetic_energy_percent": {"N": 93}}], "zero_point_energy_meV_per_atom": 74.2, "vibrational_free_energy_meV_per_atom": {"50 K": 74, "100 K": 72, "200 K": 63, "298 K": 47, "600 K": -37, "1000 K": -202}, "vibrational_entropy_J_per_K_mol_atoms": {"50 K": 1.4, "100 K": 5.0, "200 K": 12.6, "298 K": 19.0, "600 K": 33.4, "1000 K": 45.4}, "isochoric_heat_capacity_J_per_K_mol_atoms": {"50 K": 3.1, "100 K": 7.7, "200 K": 14.2, "298 K": 18.1, "600 K": 22.6, "1000 K": 24.0}, "isochoric_specific_heat_at_298_K_J_per_g_K": 0.468, "mean_on_site_force_constant_N_per_m": {"Ba": 79, "Sr": 80, "V": 553, "N": 248}, "rms_displacement_along_one_axis_at_298_K_Å": {"Ba": 0.088, "Sr": 0.092, "V": 0.065, "N": 0.088}, "rms_displacement_along_one_axis_at_0_K_Å": {"Ba": 0.038, "Sr": 0.043, "V": 0.037, "N": 0.059}, "rms_displacement_by_axis_at_298_K_Å": {"Ba": {"c": 0.083, "perpendicular to c": 0.09}, "Sr": {"c": 0.078, "perpendicular to c": 0.098}, "V": {"c": 0.068, "perpendicular to c": 0.064}, "N": {"c": 0.093, "perpendicular to c": 0.086}}}, "structure": {"cell": {"a": 5.441, "c": 8.06}, "sites": [["Ba", "1a", 0, 0, 0], ["Sr", "1b", 0, 0, 0.5], ["V", "4h", "1/3", "2/3", 0.2211], ["N", "2c", "1/3", "2/3", 0], ["N", "6k", 0.3668, 0, 0.2833]], "relaxed_in": "r²SCAN", "starting_structure": "a calculated one, made by putting other elements into a structure from the Materials Project or the Crystallography Open Database and relaxing it with the learned potential PET-OMat"}, "ground_state": {"method": "r²SCAN", "program": "dft", "energy_above_hull_meV_per_atom": 0, "magnetic_order": "none"}, "notes_on_the_results": {"notes": ["For the interpolation, each force constant, apart from the dipoles' part, which is summed by Ewald's method, is shared among its pair's periodic images, with weights that fall as the seventh power of their distance, and the shares are then adjusted to meet Born and Huang's conditions of rotational invariance and zero stress. That leaves the modes at the superlattice's own wavevectors as they were calculated.", "The zone's boundary is listed only where a wave doubles the cell. The softest mode there has 47% of its kinetic energy on Ba, 35% on V and 18% on N, and moves the atoms mostly perpendicular to c. Ba moves furthest.", "The dispersion's lines are in the reciprocal axes of the conventional cell, and run from Γ up to the wave that doubles the primitive cell. A point with * is interpolated, which is least sure for the lowest branches, and can make a real mode imaginary, or an imaginary one real. At ζ = 0 the longitudinal modes have their shift for that direction."]}, "run_times": {"this_property": ["r²SCAN single point (14 atoms, 144 k-points): 14 s on 4 vCPUs (AMD EPYC).", "r²SCAN single point, 44 runs: from 11 s (14 atoms, 144 k-points) to 41 s (28 atoms, 72 k-points) on 16 vCPUs (AMD EPYC), summing to 18 min.", "r²SCAN DFPT permittivity and Born charges with their ground state (14 atoms, 81 k-points, further k-points of its own for the field's response): 15 s on 16 vCPUs (AMD EPYC).", "phonopy, phonon spectrum and thermal properties from given force constants (14 atoms): 3 s on 4 vCPUs (AMD EPYC).", "phonopy, phonon spectrum and thermal properties from given force constants (14 atoms): 38 s on 1 vCPU (Intel Xeon).", "phonopy, phonon density of states from given force constants (14 atoms): 14 s on 1 vCPU (Intel Xeon).", "phonopy, phonon dispersion from given force constants (14 atoms): 1 s on 1 vCPU (Intel Xeon).", "Together these used 4.9 vCPU-hours."]}}